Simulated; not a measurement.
{"series": "on α-cristobalite SiO₂(101) with 4.9 single silanols per nm²: first SiH₂L₂ binds at O–H and loses L as HL; and in this step an H atom takes the grafted group's L, as HL", "what_changes": "the ligand L", "about": "These values are gathered from the members' own records, and the series may have further members that aren't given here. A pair of members is compared in the methods that have both. The methods disagree on it if two put it in opposite orders, each by more than any stated margin, and it's otherwise too close to tell if one is within that margin. Signs are counted likewise. A percentage is null where the mean size is within the margin. Agreement between methods doesn't show that they're right.", "quantities": [{"quantity": "the reaction energy, in eV", "methods_and_checks": [{"for": ["NEt₂"], "about": "Plane-wave PAW DFT on slabs in the DFT code, with no zero-point terms. A learned potential proposed the structures, r²SCAN+rVV10 converged them, and any other method is a single point on those. This sort of step hasn't been checked against measurements. Where 17 of our saddles' energies from the gas were set against experiments, mostly for small molecules on silicon and metals, r²SCAN+rVV10 was off by 0.38 eV on average (70% of their mean size), and too low in 16. On the same structures the error was 0.30 eV (55%) in rev-vdW-DF2, 0.28 eV (51%) in RPBE. RPBE has no dispersion term, so can put a state that dispersion binds, as it does a large adsorbed molecule, far too high. The methods' agreement is therefore also counted without it."}, {"for": ["NHtBu"], "about": "Plane-wave PAW DFT on slabs in the DFT code, with no zero-point terms. A learned potential proposed the structures, r²SCAN+rVV10 converged them, and any other method is a single point on those. This sort of step hasn't been checked against measurements. Where 17 of our saddles' energies from the gas were set against experiments, mostly for small molecules on silicon and metals, r²SCAN+rVV10 was off by 0.38 eV on average (70% of their mean size), and too low in 16. On the same structures the error was 0.30 eV (55%) in rev-vdW-DF2, 0.28 eV (51%) in RPBE. RPBE has no dispersion term, so can put a state that dispersion binds, as it does a large adsorbed molecule, far too high. The methods' agreement is therefore also counted without it. A value “on a cluster” is a hybrid's on the slab, corrected to the named method on a cluster that is cut from it, and so isn't independent of that hybrid's."}], "members": [{"member": "NEt₂", "r²SCAN+rVV10": 0.29, "HSE06-D3(BJ)": 0.29, "rev-vdW-DF2": 0.15, "RPBE": -0.58, "ωB97M-V": 0.45}, {"member": "NHtBu", "note": "Its own record lists a doubt. Its radical was aimed by rule.", "r²SCAN+rVV10": 0.45, "HSE06-D3(BJ)": 0.48, "rev-vdW-DF2": 0.28, "RPBE": -0.34}], "agreement": {"margin": 0.03, "all methods but RPBE": {"on_each_member's_sign": {"agree": 2, "disagree": 0}, "on_each_pair's_order": {"agree": 1, "disagree": 0}}, "all methods": {"on_each_member's_sign": {"agree": 0, "disagree": 2}, "on_each_pair's_order": {"agree": 1, "disagree": 0}}, "HSE06-D3(BJ) against r²SCAN+rVV10": {"on_each_member's_sign": {"agree": 2, "disagree": 0}, "on_each_pair's_order": {"agree": 1, "disagree": 0}, "mean_difference": 0.015, "mean_absolute_difference_as_percent_of_the_mean_size": 4.1, "mean_absolute_difference_in_changes_between_members_as_percent_of_their_mean_size": 18.7}, "rev-vdW-DF2 against r²SCAN+rVV10": {"on_each_member's_sign": {"agree": 2, "disagree": 0}, "on_each_pair's_order": {"agree": 1, "disagree": 0}, "mean_difference": -0.155, "mean_absolute_difference_as_percent_of_the_mean_size": 41.9, "mean_absolute_difference_in_changes_between_members_as_percent_of_their_mean_size": 18.7}, "RPBE against r²SCAN+rVV10": {"on_each_member's_sign": {"agree": 0, "disagree": 2}, "on_each_pair's_order": {"agree": 1, "disagree": 0}, "mean_difference": -0.83, "mean_absolute_difference_as_percent_of_the_mean_size": 224.3, "mean_absolute_difference_in_changes_between_members_as_percent_of_their_mean_size": 50.0}}}]}